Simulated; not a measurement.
{"formula": "Cs3SbS3", "space_group": "P2_13", "property": "lattice thermal conductivity", "of": {"temperature_K": 600}, "method": {"name": "the phonons' Boltzmann equation with three-phonon, four-phonon and isotope scattering, and wave-like tunnelling between branches, on forces from r²SCAN+rVV10", "program": "The DFT code, phono3py 4.13 and FourPhonon 1.3, with our own scripts for the force constants", "known_error": "In our tests near 300 K, some in PBEsol, crystals that were too anharmonic for this method or had imaginary modes came out at 0.3 to 4 times the measured value."}, "notes": ["The crystal is taken as perfectly ordered, and any mixing of its elements on one kind of site, as in a solid solution, would usually lower the conductivity, and greatly if their masses differ widely.", "An element's sites are numbered in the order in which the structure lists them.", "Wavevectors q are in the reciprocal axes of the conventional cell.", "The values leave out spin–orbit coupling.", "The remaining notes are on the crystal's structure and ground state.", "The gap in r²SCAN+rVV10 is typically 20 to 30% too narrow, by our tests."], "caution": "Some of these results are doubtful; see the notes after them.", "values": {"conductivity_W_per_m_K": null}, "structure": {"cell": {"a": 10.214}, "sites": [["Cs", "4a", 0.0595, 0.0595, 0.0595], ["Cs", "4a", 0.5636, 0.5636, 0.5636], ["Cs", "4a", 0.8197, 0.8197, 0.8197], ["Sb", "4a", 0.279, 0.279, 0.279], ["S", "12b", 0.0515, 0.2582, 0.3467]], "relaxed_in": "r²SCAN+rVV10", "starting_structure": "a calculated one from the Materials Project"}, "ground_state": {"method": "r²SCAN+rVV10", "program": "dft", "energy_above_hull_meV_per_atom": 0, "magnetic_order": "none"}, "notes_on_the_results": {"notes": ["The conductivity isn't settled, since in displacements as large as thermal motion's at 600 K the cubic forces are 35.9% of the harmonic ones, and we trust force constants of the lattice at rest only up to 30%. The fitted force constants give no imaginary phonon.", "Its phonons' widths are on average 20.6% of their frequencies, counting none as over 100%, where we trust this perturbation theory only up to 8%. Without four-phonon scattering, whose calculated rates are unsure once they are so high, the mean width would be 9.9%. The solution itself came to 0.18 W/(m K), as a mean over directions. That and the figures below may be far off, and count as no values. In our tests, crystals that were too anharmonic mostly came out at 0.4 to 0.9 times their measured conductivities, but CuI at 4 times. The force constants were fitted to the forces in 50 randomly displaced supercells, with Born charges found by perturbation theory with r²SCAN.", "The heat capacity is 1.08 MJ/(m³ K). In displacements as large as classical thermal motion's, the cubic forces are 36% of the harmonic ones. The strongest bonds set that figure, which says little of a loosely held atom. Over all the modes, most of which carry little heat, the phonons' widths are on average 20.6% of their frequencies, and would be 9.9% without four-phonon scattering. Four-phonon collisions make 31% of the scattering of those that carry the heat.", "Half of the heat is carried by phonons below 15 cm⁻¹, and nine tenths below 42, in a spectrum that reaches 341 and whose widest gap runs from 201 to 296. Half is carried by free paths of over 3.7 nm, in modes that hold 0.40% of the heat capacity. Half is carried by phonons that are faster than 1.2 km/s, and half by those that live longer than 2.1 ps. These medians follow whichever modes still carry the heat, so more scattering can raise them.", "By frequency, in steps of 10 cm⁻¹ from zero, the shares of the heat are 28, 38, 19, 4, 2, 2, 1 and 2%, with 4% above 80. By branch, counted from the lowest at each wavevector, the first 6 carry 33, 27, 21, 4, 0 and 0%, and the other 78 together 14%.", "These are the 8 modes with the largest shares of the heat on this mesh of 125 wavevectors, each with its number of equivalent wavevectors, its frequency, speed and lifetime, and their joint share: branch 1 at q = (1/5, 0, 0), ×6, 8 cm⁻¹, 1.2 km/s, 13 ps, 14.5%; branch 2 at q = (1/5, 0, 0), ×6, 8 cm⁻¹, 1.2 km/s, 11 ps, 13.7%; branch 3 at q = (1/5, 1/5, 0), ×12, 22 cm⁻¹, 1.9 km/s, 2.0 ps, 9.7%; branch 3 at q = (1/5, 0, 0), ×6, 16 cm⁻¹, 2.2 km/s, 2.3 ps, 8.7%; branch 1 at q = (1/5, 1/5, 0), ×12, 11 cm⁻¹, 1.1 km/s, 4.5 ps, 7.9%; branch 2 at q = (1/5, 1/5, 0), ×12, 12 cm⁻¹, 1.2 km/s, 1.9 ps, 3.8%; branch 2 at q = (1/5, 1/5, 1/5), ×8, 14 cm⁻¹, 1.2 km/s, 2.0 ps, 2.2%; branch 1 at q = (2/5, 1/5, 1/5), ×24, 19 cm⁻¹, 0.89 km/s, 1.2 ps, 2.0%. The modes nearest Γ also stand for the longer waves that the mesh misses, so their shares, and those of the lowest frequencies, depend on the mesh. The four-phonon rates are sampled at random, so the lifetime and share of a mode that is scattered mostly that way can be far off.", "It would be 14% higher without four-phonon scattering, the same with one isotope of each element, and the same by relaxation times. Tunnelling between modes gives 76% of it, or 0.14 W/(m K), which is left out of the shares of the heat above. Our own correction for the longest sound waves, which phono3py's mesh samples poorly, gives 6% of the conductivity. In grains of 100 nm, whose walls scatter every phonon, it is 0.18 W/(m K), or 100% as much. That includes 0.14 W/(m K) of tunnelling, which was calculated again with the walls' scattering added to the modes' widths. Of the heat in those grains, tunnelling aside, half is carried below 16 cm⁻¹ and nine tenths below 46, and the lowest three branches carry 80%. Tunnelling isn't calculated again for the mean values without four-phonon scattering and with one isotope of each element, but is held at 0.14 W/(m K).", "By the fitted force constants, the lowest optical mode at Γ is 27 cm⁻¹, with 48% of its kinetic energy on Cs (23% on Cs3 and 15% on Cs2), 34% on Sb and 17% on S; and the lowest mode of the waves that double the cell, at X, is 18 cm⁻¹, moving the atoms mostly across the wavevector, with 62% of its kinetic energy on Cs (25% on Cs2 and 18% on Cs1), 22% on Sb and 16% on S. Under 40 cm⁻¹ the fit can be off by tens of cm⁻¹, and can hide a weak instability. A mode can be low because its atoms are heavy, so these shares needn't show which atom is held most loosely.", "At 600 K its phonons are strongly damped. Heat then also shifts their frequencies, which is left out, and can change the value by a third or more.", "A separate calculation of its harmonic spectrum, by frozen waves, found no imaginary mode at its own wavevectors.", "The remaining notes are on the crystal's structure and ground state.", "Learned potentials relaxed some other structures of this formula and put them higher, and DFT didn't calculate them, so one may still be lower."]}, "run_times": {"this_property": ["Drawing of randomly displaced supercells: 2 s on 4 vCPUs (AMD EPYC).", "r²SCAN+rVV10 single point, 54 runs: from 18 s (84 atoms, 4 k-points) to 69 s (140 atoms, 4 k-points) on 16 vCPUs (AMD EPYC), summing to 32 min.", "r²SCAN DFPT permittivity and Born charges with their ground state (28 atoms, 3×3×3 k-mesh, further k-points of its own for the field's response): 33 s on 16 vCPUs (AMD EPYC).", "phono3py and FourPhonon, phonon Boltzmann transport with three-phonon scattering and randomly sampled four-phonon processes, after a fit of force constants to given forces (28 atoms, 125 three-phonon q-points): 3.3 min on 16 vCPUs (AMD EPYC).", "Together these used 9.5 vCPU-hours."]}}